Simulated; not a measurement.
{"formula": "SrPt3Zn2", "space_group": "P6/mmm", "property": "optical response and colour of a metal", "method": {"name": "r²SCAN", "program": "dft", "known_error": "In our tests on 21 metals, its reflectance near 633 nm missed the measured one by 4 percentage points in the median, but by 19 to 28 in copper, TiN and AuAl₂, and in an earlier test by 38 in VN."}, "notes": ["The spectrum is that of independent particles, without local fields or spin–orbit coupling. The free electrons' damping isn't calculated, but taken as 0.1 eV. The transitions between bands are smeared by 0.1 eV, and their lifetimes, which would smooth peaks and dips, are left out.", "A reflectance is a flat surface's at normal incidence, and the colour is that of its mirror reflection in daylight. They and ε are means over polarisations. The film is free-standing and has that mean ε, and the sunlight is AM1.5G. The sphere is far smaller than the wavelength, and a value for a range is a mean over photon energy. The dip is the lowest clear local minimum from 390 to 750 nm, and its place is only rough.", "The lowest plasmon is taken as the first energy at which ε₁ rises through zero with an ε₂ under 2, or under 5 if that zero is sharp. The strongest peak of energy loss can lie far higher."], "values": {"unscreened_plasma_energy_of_free_electrons_eV": 5.42, "least_unscreened_plasma_energy_over_polarisations_eV": 3.9, "polarisation_of_plasmon_and_onset": "along c", "lowest_plasmon_eV": 6.21, "interband_onset_eV": null, "reflectance_percent": {"450 nm": 62, "550 nm": 58, "633 nm": 54, "650 nm": 54}, "permittivity_at_633_nm": {"ε1": -1.1, "ε2": 20}, "dip_in_reflectance": {"wavelength_nm": 670, "reflectance_percent": 53}, "interband_ε2": {"0.5 eV": 38, "0.75 eV": 16, "1 eV": 23, "1.25 eV": 23, "1.5 eV": 16, "2 eV": 19, "3 eV": 8.3, "5 eV": 4.8}, "plasmonic_quality_−ε1/ε2_at_633_nm": 0.06, "colour_CIELAB": {"L*": 80, "a*": -2, "b*": -3, "C*": 4}, "sunlight_absorbed_by_an_opaque_piece_percent": 37, "daylight_through_a_10_nm_film_percent": 22, "width_of_hyperbolic_range_eV": 0.0, "absorption_of_a_small_sphere_in_water_um2_per_um3": {"400 to 700 nm": 18, "700 to 1350 nm": 5.2}, "mean_interband_ε2_from_800_to_2500_nm": 21}, "structure": {"cell": {"a": 5.62, "c": 3.977}, "sites": [["Sr", "1a", 0, 0, 0], ["Pt", "3g", 0.5, 0, 0.5], ["Zn", "2c", "1/3", "2/3", 0]], "relaxed_in": "r²SCAN", "starting_structure": "a calculated one from the Alexandria database"}, "ground_state": {"method": "r²SCAN", "program": "dft", "energy_above_hull_meV_per_atom": 0, "magnetic_order": "none"}, "notes_on_the_results": {"notes": ["The free electrons' plasma energy is 5.42 eV (3.9 across c and 7.6 along c). The plasmon is given for light polarised along c, where the crystal conducts best. That polarisation's ε₁ first rises through zero at 1.98 eV, but with an ε₂ of 13 that is too damped to count as a plasmon. The lowest zero that is sharp, or has little loss, is the plasmon at 6.21 eV. By axis, the lowest plasmons are: none under 8 eV (a zero at 0.74 eV is too damped) across c and 6.21 eV (a zero at 1.98 eV is too damped) along c.", "Up to 8 eV, the mean ε₂ of the transitions between bands has local peaks of 23 at 1.1 eV, 20 at 2.2 eV and 5.8 at 5.2 eV. For light polarised along c, the ε₂ of the transitions between bands is already over 1 at 0.3 eV, the lowest energy that is looked at, so no onset is given. A clear window, in which it stays under 1 just above the plasmon, is looked for only where the plasmon lies under 5 eV.", "At 633 nm, by axis, ε is −1.6 + 23i across c and −0.19 + 13i along c. Depending on the polarisation, it reflects 57% across c and 46% along c, a contrast of 11 points.", "Between 0.5 and 5 eV, a small sphere of it in water absorbs with its most prominent peak at 3.96 eV, where its cross-section for each volume is 72 μm² per μm³ and ε is −3.0 + 4.2i for the polarisation that absorbs most. The sphere's plasmon needs ε₁ near −3.5 and a small ε₂.", "From 4.01 eV to 6.21 eV, ε₁ is negative for one polarisation and positive for another, and that is the widest of several such stretches. But to count as hyperbolic it has to be larger in size than ε₂ in both, and no such range is 0.05 eV wide. Within that stretch it comes nearest at 6.04 eV, where ε is 1.0 + 4.9i across c and −0.80 + 3.9i along c."]}, "run_times": {"this_property": ["r²SCAN single point with independent-particle optics (6 atoms, 704 k-points, 53 empty bands): 16 min on 4 vCPUs (AMD EPYC)."]}}